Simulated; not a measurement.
{"formula": "SrCa4P8", "space_group": "C2/m", "property": "point defect", "of": {"defect": "P vacancy", "site": ["P", "4i", 0.4486, 0, 0.3386]}, "method": {"name": "DD-RSH-CAM supercell at one k-point, with the atoms held where r²SCAN left them after a search in PBEsol, and corrected for its size", "program": "VASP 6.6.1, with our DFT code for the band gap and the permittivities, and pydefect 0.10.1 for the correction"}, "notes": ["A shallow level's depth isn't the hybrid's own, since the model takes its mass and permittivity from the study in r²SCAN.", "The remaining notes are on the crystal's structure and ground state.", "The gap in r²SCAN is typically 20 to 30% too narrow, by our tests."], "values": {"host_band_gap_eV": 1.98, "stable_charges": [1, 0], "transition_levels": [{"charges": "+1/0", "above_valence_band_eV": 1.95, "below_conduction_band_eV": 0.03, "kind": "shallow donor"}]}, "structure": {"cell": {"a": 6.993, "b": 11.929, "c": 7.545, "beta": 107.18}, "sites": [["Sr", "2a", 0, 0, 0], ["Ca", "4g", 0, 0.3262, 0], ["Ca", "4h", 0, 0.1645, 0.5], ["P", "4i", 0.2805, 0, 0.7425], ["P", "4i", 0.4486, 0, 0.3386], ["P", "8j", 0.2221, 0.3453, 0.7332]], "relaxed_in": "r²SCAN", "starting_structure": "a calculated one, made by putting other elements into a structure from the Materials Project or the Crystallography Open Database and relaxing it with the learned potential PET-OMat"}, "ground_state": {"method": "r²SCAN", "program": "our DFT code", "energy_above_hull_meV_per_atom": 7, "magnetic_order": "none"}, "notes_on_the_results": {"notes": ["Charges from +3 to −1 were calculated, in a supercell of 52 atoms whose images lie 11.0 Å apart. There, at one mean-value k-point, away from Γ, VASP relaxed 20 defect structures with PBEsol, and then, with r²SCAN, the best at each charge that the defect held. A relaxation stops, often at its first step in the second functional, once it is predicted to gain under 4 meV more in the first or 8 meV in the second, and that gain is counted. One that runs out of steps may have up to 50 meV left. The size correction (after Kumagai and Oba) uses a static permittivity of 14.0 to 15.9 by axis. Of three sites it is on the one that is lowest at a charge of +1, by 0.01 and 0.08 eV in PBEsol. Its other charges were started only there, and on another site its levels may differ.", "VASP then ran DD-RSH-CAM on five of the defect's structures and on the perfect cell, with the atoms held. Those are the states that were stable in r²SCAN or might become so, and the hybrid hasn't tested any other charge. The valence-band top is the perfect cell's highest level, moved by r²SCAN's step from its k-point to the true top, and the gap of 2.0 eV is DD-RSH-CAM's by our DFT code. DD-RSH-CAM's share of exact exchange falls from 100% at short range to 12% at long range, which is the inverse of the crystal's electronic permittivity, and is half way between at 0.4 Å.", "As the Fermi level rises through the gap, the defect's charge goes from +1 to 0. (+1/0) is shallow: no deeper state of its electron was found, and a hydrogen-like model with a calculated band mass of 0.54 free-electron masses binds it by roughly 0.032 eV. No negative state was found to be stable in the gap (though −1 misses by only 0.02 eV).", "Counting from the valence-band top, the study from r²SCAN's energies, in HSE06's gap of 1.9 eV, has (+1/0) shallow, about 0.032 eV from the conduction-band bottom by a hydrogen-like model.", "At a charge of +1, one P atom nearby moves 2.0 Å, into the empty site (so that the vacancy is then on that atom's site), and then has 3 P at 2.20 to 2.33 Å.", "At a charge of +1 the vacancy has moved from the site that is named to a neighbouring one, which may be of another kind. Only the nearest neighbours are listed, so longer bonds may be left out."], "on_the_method": {"known_error": "This sort of defect wasn't checked systematically, but donors' levels deeper than 0.1 eV were 0.4 eV from measured ones on average, and anion vacancies' 0.2 eV."}}, "run_times": {"this_property": ["Our DFT code, r²SCAN DFPT permittivity and Born charges with their ground state (13 atoms, 84 k-points, further k-points of its own for the field's response): 49 s on 16 vCPUs (AMD EPYC).", "Our DFT code, RPA@r²SCAN dielectric matrix at one q-point with its ground state (13 atoms, 3 k-points, 1,254 empty bands, 150 eV screening cutoff): 48 s on 16 vCPUs (Intel Xeon).", "Our DFT code, DD-RSH-CAM single point (13 atoms, 63 k-points): 3.9 min on 16 vCPUs (Intel Xeon).", "Our DFT code, DD-RSH-CAM's screened stand-in single point with band energies (13 atoms, 63 k-points, bands at 6 k-points): 3.3 min on 16 vCPUs (AMD EPYC).", "Our DFT code, r²SCAN single point (13 atoms, 32 k-points): 6 s on 4 vCPUs (AMD EPYC).", "Our DFT code, HSE06 single point with band energies (13 atoms, 63 k-points, bands at 6 k-points): 4.2 min on 16 vCPUs (AMD EPYC).", "Our DFT code, r²SCAN single point with band energies (13 atoms, 63 k-points, bands at 4 k-points): 9 s on 4 vCPUs (AMD EPYC).", "Our DFT code, r²SCAN DFPT Γ-point phonons, permittivity and Born charges with their ground state (13 atoms, 84 k-points, further k-points of its own for the field's response): 66 s on 16 vCPUs (AMD EPYC).", "pydefect, finite-size charge corrections, 24 runs: 2 to 4 s each on 4 vCPUs, summing to 58 s.", "Its runs, timed or not, include those on the perfect crystal, and the semilocal search for the defect's structures."]}}